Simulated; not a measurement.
{"formula": "Cs5Nb2S4Cl9", "space_group": "Immm", "property": "point defect", "of": {"defect": "Cl vacancy", "site": ["Cl", "8l", 0, 0.254, 0.1295]}, "method": {"name": "HSE06 supercell at one k-point, with the atoms held where r²SCAN+rVV10 left them after a search in PBEsol, and corrected for its size", "program": "VASP 6.6.1, with our DFT code for the band gap and the permittivities, our DFT code for the search for higher spins, and pydefect 0.10.1 for the correction", "known_error": "Seven anion vacancies' levels were 0.5 eV from measured ones on average."}, "notes": ["Charges from +3 to −3 were calculated, in a supercell of 60 atoms whose images lie 10.3 Å apart. There, at one mean-value k-point, away from Γ, VASP relaxed 19 defect structures with PBEsol, and then, with r²SCAN+rVV10, the best at each charge that the defect held. A relaxation stops, often at its first step in the second functional, once it is predicted to gain under 4 meV more in the first or 8 meV in the second, and that gain is counted. One that runs out of steps may have up to 50 meV left. The size correction (after Kumagai and Oba) uses a static permittivity of 5.6 to 6.2 by axis. Of three sites it is on the one that is lowest at a charge of +1, by 0.03 and 0.12 eV in PBEsol. Its other charges were started only there, and on another site its levels may differ.", "Only the nearest neighbours are listed, so longer bonds may be left out.", "The remaining notes are on the crystal's structure and ground state.", "The gap in r²SCAN+rVV10 is typically 20 to 30% too narrow, by our tests."], "caution": "Some of these results are doubtful; see the notes after them.", "structure": {"cell": {"a": 7.167, "b": 10.336, "c": 16.25}, "sites": [["Cs", "2a", 0, 0, 0], ["Cs", "8l", 0, 0.2798, 0.3369], ["Nb", "4j", 0.5, 0, 0.4106], ["S", "8n", 0.2475, 0.4029, 0], ["Cl", "2b", 0, 0.5, 0.5], ["Cl", "8l", 0, 0.254, 0.1295], ["Cl", "8m", 0.2596, 0, 0.2962]], "relaxed_in": "r²SCAN+rVV10", "starting_structure": "a calculated one from the Materials Project"}, "values": {"host_band_gap_eV": 2.69, "stable_charges": [1, 0, -1], "transition_levels": [{"charges": "+1/0", "above_valence_band_eV": 0.98, "below_conduction_band_eV": 1.71}, {"charges": "0/-1", "above_valence_band_eV": null, "below_conduction_band_eV": null}]}, "ground_state": {"method": "r²SCAN+rVV10", "program": "our DFT code", "energy_above_hull_meV_per_atom": 0, "magnetic_order": "none"}, "notes_on_the_results": {"notes": ["VASP then ran HSE06 on four of the defect's structures and on the perfect cell, with the atoms held. Those are the states that were stable in r²SCAN or might become so, and the hybrid hasn't tested any other charge. The valence-band top is the perfect cell's highest level, moved by r²SCAN's step from its k-point to the true top, and the gap of 2.7 eV is HSE06's by our DFT code.", "As the Fermi level rises through the gap, the defect's charge goes from +1 to 0, then −1. (+1/0) lies 0.98 eV above the valence-band top and 1.71 eV below the conduction-band bottom.", "At a charge of +1, its nearest Nb (at first 2.62 Å away) moves about 0.25 Å outwards, and its 2 nearest S (at first 3.15 Å away) move about 0.15 Å inwards. At a charge of 0, with one unpaired electron and 82% of the atoms' spin on one Nb, its nearest Nb (at first 2.62 Å away) moves about 0.25 Å outwards, and its 2 nearest S (at first 3.15 Å away) move about 0.15 Å inwards. At a charge of −1, one S atom nearby moves 1.6 Å towards the site, and then has 2 Nb at 2.40 to 2.54 Å.", "Where a closed shell's last filled and first empty orbitals lay close in energy and were at least partly localised, our DFT code relaxed it in r²SCAN+rVV10 both without spin and as a triplet. For the charge of +1, where they lay 0.89 eV apart, the triplet lies 0.58 eV higher than the closed shell. Our DFT code then ran HSE06 on both spins, each held at its own structure in r²SCAN+rVV10. In HSE06 the triplet at +1 is 0.65 eV higher than the closed shell. No state with opposed spins and no net moment was sought.", "HSE06 often makes so wide a gap too narrow, by a few tenths of an eV or, in the widest, by over 2 eV, so levels may lie further from one edge or both than is given, and one just inside the true gap may be missed.", "At one or more charges, the potentials at the distant atoms, on which the correction for the supercell's size is aligned, disagree among themselves. So that correction is unusually uncertain there, and the values that it's likeliest to spoil aren't given."]}, "run_times": {"this_property": ["Our DFT code, r²SCAN single point, 2 runs (20 atoms): 14 s (24 k-points) and 35 s (72 k-points) on 4 vCPUs (AMD EPYC).", "Our DFT code, r²SCAN single point with band energies, 2 runs (20 atoms, 24 k-points): 12 s (bands at 24 k-points) and 25 s (bands at 35 k-points) on 16 vCPUs (AMD EPYC).", "Our DFT code, HSE06 single point (20 atoms, 32 k-points): 1.7 min on 32 vCPUs (Intel Xeon).", "Our DFT code, r²SCAN single point with band energies (20 atoms, 45 k-points, bands at 4 k-points): 16 s on 4 vCPUs (AMD EPYC).", "Our DFT code, r²SCAN DFPT Γ-point phonons, permittivity and Born charges with their ground state (20 atoms, 24 k-points, further k-points of its own for the field's response): 68 s on 16 vCPUs (AMD EPYC).", "pydefect, finite-size charge corrections, 26 runs: 2 to 3 s each on 4 vCPUs (AMD EPYC), summing to 58 s.", "Our DFT code, r²SCAN+rVV10 relaxation of a supercell's atoms, to compare its spins, 4 runs (59 atoms, 1 k-point): from 50 s (3 steps) to 14 min (spin-polarised, 7 steps) on 4 vCPUs (Intel Xeon), summing to 18 min.", "Our DFT code, HSE06 single point of a supercell, to compare its spins, 2 runs (59 atoms, 1 k-point): 2.0 min and 5.2 min (spin-polarised) on 4 vCPUs (Intel Xeon).", "Its runs, timed or not, include those on the perfect crystal, and the semilocal search for the defect's structures."]}}